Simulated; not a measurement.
{"formula": "YbFeF6", "space_group": "R-3", "property": "band gap", "method": {"name": "HSE06, without phonons or spin–orbit coupling", "program": "dft", "known_error": "In our tests on 44 magnetic insulators of 3d metals, HSE06 missed the measured gap, mostly an edge of absorption, by 0.7 eV on average, and was usually too wide."}, "notes": ["The least direct gap is taken within one spin.", "Excitations within a partly filled d shell can absorb light far below this gap.", "Spin–orbit coupling, which is left out, splits a partly filled f shell, and may change this gap markedly.", "Coordinates of k are in the reciprocal axes of the conventional cell.", "The remaining notes are on the crystal's structure and ground state.", "r²SCAN binds trivalent Yb too weakly, by about 0.6 eV for each Yb atom beyond its usual error, and divalent YbCl₂ by 0.4, in our tests against measurement. It also puts Yb's filled 4f levels too high, which narrows the gap of a compound of divalent Yb or closes it.", "r²SCAN+U can choose the wrong magnetic order, or give one to a crystal that really has none."], "caution": "The crystal's structure or ground state is in some doubt; see the notes after the results.", "structure": {"cell": {"a": 5.509, "c": 14.025}, "sites": [["Yb", "3a", 0, 0, 0], ["Fe", "3b", 0, 0, 0.5], ["F", "18f", 0.0837, 0.3535, 0.0869]], "relaxed_in": "r²SCAN+U (U = 2.5 eV on Fe)", "starting_structure": "a calculated one from the Open Quantum Materials Database"}, "values": {"band_gap_eV": 5.24, "gap_type": "between opposite spins", "valence_top_at": "zone-boundary point k = (0, 0, 1.5)", "conduction_bottom_at": "zone-boundary point k = (0, 0.5, 1)", "least_direct_gap_eV": 5.9, "least_direct_gap_at": "zone-boundary point k = (0, 0, 1.5)", "band_gap_with_spin_orbit_eV": null, "sizes_of_the_largest_moments_within_atomic_spheres_μB": {"Fe": 4.15, "Yb": 0.98}}, "ground_state": {"method": "r²SCAN+U", "program": "dft", "energy_above_hull_meV_per_atom": 41, "band_gap_eV": 1.12, "band_gap_with_spin_orbit_eV": 0.79, "magnetic_order": "ferrimagnetic", "kind_of_order_is_decided_in_this_method": false}, "notes_on_the_results": {"notes": ["The valence top is in the majority spin, and the conduction bottom in the other.", "HSE06 with spin–orbit coupling isn't set up here for magnets. The change that the coupling makes in r²SCAN+U would leave a gap of 4.91 eV, but what it does to this partly filled shell there needn't hold in HSE06.", "The remaining notes are on the crystal's structure and ground state.", "The crystal's relaxation moved far from the starting structure.", "The magnetic order is undecided, since the states that were compared may fill their orbitals differently.", "A run with spin–orbit coupling can settle in several states, so it was started both afresh and from the saved density of a run without the coupling. The start from the density gives the values with the coupling, since it ended 200 meV per Yb atom below the fresh start, which had a gap of 0.21 eV. These starts can't rule out a still lower state. Each run that read the density was on the DFT code, and its time includes a repeat of the run that saved it."]}, "run_times": {"this_property": ["HSE06 single point with band energies (8 atoms, 4×4×4 k-mesh, bands at 1 k-point, spin-polarised): 71 s on 16 vCPUs (Intel Xeon)."]}}